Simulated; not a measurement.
{"formula": "LiCuPaS3", "space_group": "P2_1/m", "property": "electric field gradients and quadrupole couplings", "method": {"name": "r²SCAN", "program": "dft", "known_error": "In our tests on 74 crystals, none a known magnet or with a U, 83 quadrupole couplings lay typically 10% from the measured ones, but small ones can be far off, and in four salts with nearly degenerate d orbitals Fe's Mössbauer splittings were mostly 1.6 to 3 times too large."}, "notes": ["The gradients are for atoms at rest. Vzz is the tensor's principal value of largest size. A coupling is the size of eQVzz/h, for the isotope's tabulated quadrupole moment Q (Stone, IAEA, INDC(NDS)-0833, 2021). A site's number counts its element's sites in the structure's order.", "Spin–orbit coupling is left out, which can move the gradients at and beside Pa. In our tests it moved some heavy elements' by next to nothing, and Bi's in Bi₂Se₃ by over half.", "The gradients are those of the magnetic state, whose order, uneven filling of the orbitals or slight distortion can give a site a gradient or an asymmetry that the structure's symmetry forbids. Where it makes a site's atoms differ, the largest is given. An NQR line leaves out the hyperfine field of that order, which would split it.", "The remaining notes are on the crystal's structure and ground state.", "Few compounds of Pa have been made, so a missing competing phase is likelier than usual.", "A partly filled 5f shell has several states in r²SCAN, and a calculation can end in one that is up to 0.1 eV per atom above the lowest, with another gap and another ranking of the magnetic orders.", "r²SCAN puts the filled 5f levels of protactinium too high and the empty ones too low, so the real gap may be much wider than r²SCAN's.", "The ground state's two gaps alone don't show whether spin–orbit coupling has inverted the bands.", "r²SCAN can choose the wrong magnetic order, or give one to a crystal that really has none."], "caution": "The crystal's structure or ground state is in some doubt; see the notes after the results.", "values": {"sites": {"Li": {"Vzz_1e21_V_per_m2": -0.041, "asymmetry": 0.55, "isotope": "7Li", "quadrupole_coupling_size_MHz": 0.039, "highest_NQR_line_MHz": 0.021}, "Cu": {"Vzz_1e21_V_per_m2": 0.36, "asymmetry": 0.48, "Vzz_axis": "at 31° to its shortest bond (to S)", "isotope": "63Cu", "quadrupole_coupling_size_MHz": 1.9, "highest_NQR_line_MHz": 0.985}, "Pa": {"Vzz_1e21_V_per_m2": null}, "S1": {"Vzz_1e21_V_per_m2": -1.03, "asymmetry": 0.07, "isotope": "33S", "quadrupole_coupling_size_MHz": 1.72, "highest_NQR_line_MHz": 0.863}, "S2": {"Vzz_1e21_V_per_m2": -4.76, "asymmetry": 0.57, "isotope": "33S", "quadrupole_coupling_size_MHz": 7.99, "highest_NQR_line_MHz": 4.21}, "S3": {"Vzz_1e21_V_per_m2": 4.04, "asymmetry": 0.09, "isotope": "33S", "quadrupole_coupling_size_MHz": 6.77, "highest_NQR_line_MHz": 3.39}}}, "structure": {"cell": {"a": 7.742, "b": 3.675, "c": 8.226, "beta": 103.5}, "sites": [["Li", "2e", 0.1443, 0.25, 0.1504], ["Cu", "2e", 0.5911, 0.25, 0.5902], ["Pa", "2e", 0.6874, 0.25, 0.2289], ["S", "2e", 0.0816, 0.25, 0.8369], ["S", "2e", 0.2685, 0.25, 0.4956], ["S", "2e", 0.5916, 0.25, 0.867]], "relaxed_in": "r²SCAN", "starting_structure": "a calculated one from the Alexandria database"}, "ground_state": {"method": "r²SCAN", "program": "dft", "energy_above_hull_meV_per_atom": 46, "magnetic_order": "antiferromagnetic"}, "notes_on_the_results": {"notes": ["In 10²¹ V/m², Vzz comes out as −42.7 (asymmetry 0.61) at Pa. That isn't given as a value, since the f shell may be partly filled, and this calculation can't be relied on for which of its orbitals are filled.", "By Löwdin's projections, Cu's d orbitals hold 9.75 electrons, and dxy + dx²−y² − (dxz + dyz)/2 − dz² is −0.01, with z along the axis of Vzz. These counts move charge from anions to cations, so they compare only between sites with like neighbours, and to about 0.03 electron. A positive imbalance makes Vzz more positive, but uneven p orbitals, which aren't counted, often outweigh it.", "The remaining notes are on the crystal's structure and ground state.", "The ground state's moments on protactinium are the spins alone, without the orbital moments that spin–orbit coupling brings. The real moments on protactinium, and their order, may be quite different, or they may vanish."]}, "run_times": {"this_property": ["r²SCAN single point with electric field gradients (24 atoms, 80 k-points, spin-polarised): 87 s on 16 vCPUs (Intel Xeon).", "r²SCAN single point (24 atoms, 80 k-points, spin-polarised): 56 s on 16 vCPUs (AMD EPYC).", "Together these used 38 vCPU-minutes."]}}